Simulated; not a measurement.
{"property": "adsorption energy", "adsorbate": "Ti(OMe)4", "adsorbate_name": "tetramethoxotitanium", "adsorbate_formula": "C4H12O4Ti", "surface": "amorphous SiO₂ with 4.1 OH per nm²", "series": ["Adsorption of compounds of Ti on amorphous SiO₂ with 4.1 OH per nm², changing the ligands", "Adsorption of Ti(OMe)4 on hydroxylated amorphous oxides, changing the oxide", "Adsorption of Ti(OMe)4 on hydroxylated SiO₂, changing its form and face", "Adsorption of Ti(OMe)4 on the metals, nitrides and oxides that meet in selective deposition, changing the surface"], "definition": "The energy of the slab with one adsorbate, less those of the relaxed clean slab and the free adsorbate, so that a negative one means binding. It has no zero-point, thermal or spin–orbit term.", "method": "Plane-wave PAW DFT, with a dipole correction and Gaussian smearing of 0.01 eV, extrapolated to none. r²SCAN+rVV10 relaxed the slabs at a cutoff of 570 eV with the Γ point. rev-vdW-DF2, RPBE-D3, HSE06-D3 and ωB97M-V are self-consistent single points on those structures, at 510 eV (570 for ωB97M-V). D3 is the dftd3 library's, with zero damping for RPBE and Becke–Johnson damping for HSE06. The free adsorbate is in a box, at Γ, relaxed from a conformer that the learned potential OrbMol chose. The DFT code's cutoffs are the middle of a smooth edge, and its single points have its search for lower electronic states. The slab's runs have no spin, and that with the adsorbate was tested for a magnetic state.", "slab": "The slab was cut from a glass that the learned potential PET-MAD-S 1.6 quenched from the melt, and that r²SCAN+rVV10 relaxed to zero stress. Its lower part is held, and the cut bonds there are capped with H or OH. That potential chose which silanols to condense, and annealed the top, and r²SCAN+rVV10 then chose among several forms. Its cell has 60 O, 29 Si and 12 H, and one adsorbate on one side, which is 0.69 per nm².", "search": "The learned potential PET-MAD with D3 and another learned potential proposed poses from 240 starts and 48 further moves. DFT took a few steps in 10 trials, and went on to relax 4. The search was for the whole molecule, and didn't look for its reactions, whose products may lie much lower. Starts were put in contact, so a barrier may lie between the gas and a structure here.", "known_errors": "Against 14 measured energies of small molecules on hydroxylated silica, r²SCAN+rVV10 failed our check. It missed them by 0.51 eV on average (95% of their mean), mostly binding too strongly, and changes between like cases by 0.30 eV (326%). The other methods' errors in the energies were 83% in rev-vdW-DF2, 78% in RPBE-D3, 101% in HSE06-D3 and 93% in ωB97M-V. All but one of those cases set a powder against the best site of a small patch of glass, which has deep hollows and strained Si. They leave out additions across a Si–O bond, by a rule made after the first results. On quartz, the one crystal, r²SCAN+rVV10's error was 5%. None of those adsorbates had Ti. In 76 adsorptions of molecules on silicon and, less often, its oxide and nitride, mostly weak ones, the mean differences from our values corrected to CCSD(T) were 8% (0.05 eV) for r²SCAN+rVV10, 10% for rev-vdW-DF2, 12% for ωB97M-V, 15% for RPBE-D3 and 17% for HSE06-D3. In 70 random cases, two searches that were at least as thorough as this one differed by over 0.05 eV in five (by up to 1.2 eV, or about 50%), and in a sixth only one of them found a minimum with the molecule whole. So a lower structure is missed in a few per cent or more. In 25 cases, 1.3 to 2 times the area moved the energy by 0.02 eV on average (1%), and 0.19 at most. In 27 cases on nine crystalline faces, a slab half as thick again moved it by 0.01 eV on average (1%) and 0.08 at most, but on rutile TiO₂(110) the thickness moved it by up to 0.3 eV (12%). ", "notes": ["This is one patch of 1.5 nm² of one glass, whose sites differ from each other and from other patches'. It has strained small rings, and hollows about 5 Å deep.", "The energies count from a single molecule, but its vapour can be largely dimers or larger clusters, from which it would bind less strongly.", "The energies here count from a higher, metastable form."], "adsorption_energy_eV": {"r²SCAN+rVV10": -1.45, "rev-vdW-DF2": -1.22, "RPBE-D3": -1.09, "HSE06-D3": -1.37, "ωB97M-V": -1.47}, "agreement": "The 5 functionals agree on the sign. They span 0.38 eV, or 26% of r²SCAN+rVV10's value.", "log10_of_the_desorption_rate_per_s": {"about": "Only an estimate, which takes the binding energy for the barrier. Its prefactor of 1e16 per second is assumed, and could be off by two or three powers of ten. Each 0.1 eV of error in the energy is about another, and r²SCAN+rVV10 mostly binds too strongly, so the true rate is probably higher, and may lie outside the range. A reaction may come first.", "150 °C": {"r²SCAN+rVV10": -1, "range_over_the_functionals": [-2, 3]}, "300 °C": {"r²SCAN+rVV10": 3, "range_over_the_functionals": [3, 6]}}, "in_r²SCAN+rVV10": {"geometry": {"about": "A bond here is a distance within 0.4 Å of the sum of two covalent radii, or 0.3 Å with H.", "binding": "Its Ti is bonded to 1 O of the surface; 1 of its O is bonded to 1 Si of the surface.", "bonds_to_the_surface": {"adsorbate Ti (which had bonds to 4 O) to surface O (which had bonds to 2 Si)": {"ang": [2.02], "bond_index_ICOBI": [0.44]}, "adsorbate O (which had bonds to 1 C and 1 Ti) to surface Si (which had bonds to 4 O)": {"ang": [1.71], "bond_index_ICOBI": [0.64]}}, "height_of_its_lowest_O_over_the_outermost_O_ang": 0.27, "its_most_changed_bonds_free_and_adsorbed_ang": {"Ti–O": [[1.804, 2.119], [1.804, 1.781], [1.804, 1.821], [1.804, 1.791]], "C–O": [[1.401, 1.439], [1.401, 1.405], [1.401, 1.405], [1.401, 1.402]]}, "angles_free_and_adsorbed_deg": {"at its bonded O": [[141.5], [120.3]]}, "largest_move_in_the_slab_but_for_H_ang": {"O": 1.78}, "shortest_distance_to_its_periodic_images_ang": 5.63}, "parts_of_the_energy_eV": {"straining_the_slab": 2.76, "straining_the_adsorbate": 1.65, "between_its_periodic_images_without_the_slab": -0.01, "joining_the_two_in_those_shapes": -5.85}, "rVV10's_term_within_the_whole_eV": -0.47, "bader_charges_e": {"net_on_the_adsorbate's_atoms": -0.05, "at_its_closest_bonds_before_and_after": {"adsorbate Ti (which had bonds to 4 O)": [2.26, 2.29], "surface O (which had bonds to 2 Si)": [-1.67, -1.58], "adsorbate O (which had bonds to 1 C and 1 Ti)": [-1.17, -1.38], "surface Si (which had bonds to 4 O)": [3.35, 3.36]}}, "dipole_of_the_free_adsorbate_debye": 0.04, "shift_of_the_vacuum_level_on_adsorption_eV": -0.76, "other_relaxed_structures": [{"binding": "No atom of it is within bonding distance of the surface. It accepts 2 hydrogen bonds.", "energy_from_the_same_zero_eV": -1.42}], "structure": {"about": "In Å, from the slab's nearest atom, with z along the outward normal.", "cell_ang": [[12.048, 0.0, 0.0], [-0.184, 12.041, 0.0], [0.0, 0.0, 35.0]], "adsorbate": ["Ti -1.79 -0.58 2.51", "C -1.15 -1.01 5.34", "O -0.78 -0.91 3.98", "H -1.07 -0.03 5.82", "H -2.18 -1.36 5.45", "H -0.48 -1.70 5.85", "C -3.37 -3.10 3.33", "O -3.03 -1.84 2.81", "H -3.46 -3.82 2.52", "H -4.33 -3.03 3.85", "H -2.60 -3.44 4.02", "C -3.91 1.54 2.92", "O -2.64 0.97 2.69", "H -4.00 2.47 2.35", "H -4.03 1.77 3.98", "H -4.70 0.86 2.60", "C 0.68 1.30 2.40", "O -0.04 0.27 1.69", "H 0.32 2.28 2.08", "H 1.74 1.21 2.22", "H 0.46 1.14 3.45"], "nearest_atoms_of_the_slab": ["Si 0.00 0.00 0.00", "O -1.41 -1.16 0.61", "O 1.26 1.09 -0.18", "O -3.36 -2.95 0.13", "H -4.94 2.22 -0.11", "H -5.70 -4.59 1.27", "H -5.25 0.04 0.11", "O -4.55 -0.63 0.18", "O -1.08 0.81 -0.95", "O -5.83 1.94 0.13", "O 0.73 -1.37 -0.68", "O 3.63 2.24 0.15", "O -5.66 -5.55 1.41", "O -1.05 -3.84 0.70", "O -5.91 -2.92 0.74", "O -4.41 4.68 0.11", "Si -1.80 -2.60 -0.05", "Si 2.44 1.87 -0.89", "O -1.89 4.61 1.03", "Si -4.75 -2.19 -0.16", "Si -2.85 4.44 -0.26", "O -2.66 2.93 -0.82", "H -1.54 -6.53 1.31", "H -0.09 -3.80 0.76"]}}, "orbital_levels_from_the_vacuum_eV": {"about": "A thin slab's edges differ from a thick crystal's, and may be those of either face. An empty level within 1.2 eV of the vacuum is left out.", "r²SCAN+rVV10": {"clean_slab_over_the_whole_zone": {"highest_filled": -8.15, "lowest_empty": -1.94}, "free_adsorbate": {"highest_filled": -6.44, "lowest_empty": -1.54}, "with_the_adsorbate_on_the_mesh": {"highest_filled": -6.46, "lowest_empty": -2.12, "shares_of_those_on_the_adsorbate": [0.99, 0.97]}}, "HSE06": {"clean_slab_over_the_whole_zone": {"highest_filled": -9.09, "lowest_empty": -1.75}, "free_adsorbate": {"highest_filled": -7.28}, "with_the_adsorbate_on_the_mesh": {"highest_filled": -7.26, "lowest_empty": -1.61, "shares_of_those_on_the_adsorbate": [0.99, 0.97]}}}, "runs_below": "They are those on the slab with its adsorbate, and any that ran out of memory. The references' had like inputs, and are left out with their warnings. The first steps were stopped after six on purpose, which the DFT code can call a failure.", "run_times": ["run in the DFT code that needed more memory, 4 runs: 54 to 283 s each on 8 vCPUs (AMD EPYC, Intel Xeon).", "relaxations with a learned potential, and not DFT (122 atoms): 71 s on one shared H100.", "search for poses with the learned potential PET-MAD-S 1.6.0 and D3 (122 atoms): 1,172 s on 16 vCPUs (Intel Xeon).", "r²SCAN+rVV10 first steps from several poses in the DFT code, 3 runs (122 atoms): 168 to 382 s each on 8 vCPUs (AMD EPYC).", "r²SCAN+rVV10 relaxation, 4 runs (122 atoms): 221 to 425 s each on 8 vCPUs (AMD EPYC).", "r²SCAN+rVV10 single point, 3 runs (122 atoms): 84 to 127 s each on 16 vCPUs (AMD EPYC).", "rev-vdW-DF2 and RPBE single points (122 atoms): 34 s on 8 vCPUs (AMD EPYC).", "HSE06 single point (122 atoms): 12 s on one H200.", "ωB97M-V single point (122 atoms): 20 s on one H200."]}